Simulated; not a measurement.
{"formula": "ScTaO4", "space_group": "P2/c", "property": "surface energy and band edges", "of": {"face": "(0 1 1)", "termination": "O, with Sc at 0.12 Å beneath it as cut"}, "method": {"name": "r²SCAN on a slab, with HSE06 for the band edges that are marked so", "program": "dft", "known_error": "In our tests on ten faces, ionisation energies were on average 0.4 eV off in HSE06 and 0.8 in r²SCAN, and up to 1.1 and 1.7 too low (MgO), and seven faces' affinities 0.3 and 0.4 eV off on average, and up to 0.9 and 1.2; the surface energy is untested."}, "notes": ["The band edges are the crystal's own, and leave out the face's states in the gap.", "The cut breaks 10.9 Sc–O (2.08 to 2.10 Å) and 5.4 Ta–O (2.14 Å) bonds per nm², for the two new faces together.", "The slab is bare and stoichiometric. A learned potential (PET-OMat) chose its cut and starting positions, from which r²SCAN relaxed it, with its middle held. A reconstruction may have been missed.", "The values leave out spin–orbit coupling.", "The remaining notes are on the crystal's structure and ground state.", "In a wide-gap oxide of Ti, V, Nb, Ta, Mo or W, the gap in r²SCAN is typically 0 to 15% below the measured edge of absorption, by our tests."], "caution": "The crystal's structure or ground state is in some doubt; see the notes after the results.", "values": {"surface_energy_J_per_m2": 1.36, "ionisation_energy_eV": 6.42, "electron_affinity_eV": 1.76, "ionisation_energy_hse06_eV": 7.14, "electron_affinity_hse06_eV": 1.3, "gap_at_face_eV": 4.53, "empty_surface_states_below_conduction_bottom_eV": 0.13, "tensile_surface_stress_averaged_over_directions_N_per_m": 0.8, "outer_atoms_move_out_from_slab_middle_A": {"O": -0.06}}, "structure": {"cell": {"a": 4.807, "b": 5.69, "c": 5.11, "beta": 91.42}, "sites": [["Sc", "2e", 0, 0.1771, 0.25], ["Ta", "2f", 0.5, 0.6778, 0.25], ["O", "4g", 0.2358, 0.1159, 0.5944], ["O", "4g", 0.2824, 0.3932, 0.0646]], "relaxed_in": "r²SCAN", "starting_structure": "a calculated one from the Materials Project", "slab": {"atoms": 60, "thickness_A": 19.0, "surface_cell": {"a": 4.81, "b": 7.65, "gamma": 90.9}}}, "ground_state": {"method": "r²SCAN", "program": "dft", "energy_above_hull_meV_per_atom": 0, "magnetic_order": "none"}, "notes_on_the_results": {"notes": ["The remaining notes are on the crystal's structure and ground state.", "Learned potentials relaxed some other structures of this formula and put them higher, and DFT didn't calculate them, so one may still be lower."]}, "run_times": {"this_property": ["The learned potential PET-OMat, first guess at the structure, which DFT may not use (12 atoms): 17 s on 4 vCPUs (AMD EPYC).", "The learned potential PET-OMat, screening and relaxations of candidate slabs, 3 runs (at most 128 atoms): from 50 s (1 face) to 6.3 min (14 faces) on 16 vCPUs, summing to 8.8 min.", "r²SCAN relaxation in a fixed cell, 6 runs (cell with vacuum): from 24 s (24 atoms, 12 k-points, 4 steps) to 2.1 min (60 atoms, 12 k-points, 8 steps) on 16 vCPUs, summing to 6.2 min.", "r²SCAN single point, 7 runs: from 4 s (12 atoms, 100 k-points) to 17 s (36 atoms, 6 k-points, cell with vacuum) on 4 vCPUs (AMD EPYC), summing to 66 s.", "r²SCAN single point, 5 runs (cell with vacuum): from 6 s (24 atoms, 20 k-points) to 23 s (60 atoms, 15 k-points) on 16 vCPUs (AMD EPYC), summing to 56 s.", "r²SCAN single point with band energies, 3 runs (cell with vacuum): from 22 s (36 atoms, 20 k-points, bands at 38 k-points) to 1.9 min (60 atoms, 15 k-points, bands at 29 k-points) on 16 vCPUs, summing to 3.2 min.", "r²SCAN single point with band energies, 2 runs (12 atoms, bands at 1 k-point): 3 s (40 k-points) and 3 s (54 k-points) on 4 vCPUs (AMD EPYC).", "HSE06 single point with band energies (12 atoms, 40 k-points, bands at 9 k-points): 44 s on 16 vCPUs (Intel Xeon).", "HSE06 single point, 3 runs (cell with vacuum): from 90 s (24 atoms, 9 k-points) to 3.1 min (36 atoms, 6 k-points) on 16 vCPUs (AMD EPYC), summing to 6.3 min.", "Together these used 7.1 vCPU-hours.", "These runs were for 3 cuts of its faces together."]}}